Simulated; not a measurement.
{"formula": "Pr3Sb5O12", "space_group": "I-43m", "property": "electronic permittivity and Born charges", "method": {"name": "HSE06 perturbation theory, with the ions held, on the structure from r²SCAN", "program": "our DFT code", "known_error": "In our tests of HSE06 on 19 crystals without moments, the electronic permittivity was typically 2% from the measured one, and at worst 35% too low, but no tested crystal had 4f in the core."}, "notes": ["The indices and the reflectance, at normal incidence, hold well below the gap and above the vibrations, and the polarisability is by Clausius and Mossotti's relation.", "Tensors have x along a and y in the plane of a and b, and a Born tensor is that of the atom at its site's listed position, with a row for each direction of the field. An element's sites are numbered in the structure's order.", "The structure's stability wasn't tested in HSE06.", "The values leave out spin–orbit coupling.", "The remaining notes are on the crystal's structure and ground state.", "Pr is calculated as trivalent, with its 4f electrons held in the core, so their moment and levels are left out. Its PAW file is pslibrary's, regenerated with an added f projector that was set by agreement with VASP.", "Pr's filled 4f level can really lie above the anions' bands, and narrow the gap greatly.", "The gap in r²SCAN is usually too narrow, unless a real 4f level lies inside it.", "The ground state's values with spin–orbit coupling are our DFT code's without it, plus the changes that VASP finds in r²SCAN, since our DFT code can't add it with our PAW files that hold 4f electrons in the core."], "caution": "Some of these results are doubtful; see the notes after them.", "structure": {"cell": {"a": 11.112}, "sites": [["Pr", "12d", 0.25, 0.5, 0], ["Sb", "8c", 0.2476, 0.2476, 0.2476], ["Sb", "12e", 0.2797, 0, 0], ["O", "24g", 0.0971, 0.0971, 0.3897], ["O", "24g", 0.138, 0.138, 0.6671]], "relaxed_in": "r²SCAN", "starting_structure": "a measured one from the Crystallography Open Database"}, "values": {"electronic_permittivity": 4.3, "refractive_index": 2.07, "principal_refractive_indices": [2.074, 2.074, 2.074], "birefringence": 0.0, "reflectance_below_the_gap": 0.122, "electronic_polarisability_Å3_per_formula_unit": 42.9, "electronic_permittivity_tensor": [[4.3, 0, 0], [0, 4.3, 0], [0, 0, 4.3]], "born_charges_e": [{"site": "Pr", "mean": 4.06, "tensor": [[4.81, 0, 0], [0, 3.68, 0.03], [0, -0.03, 3.68]]}, {"site": "Sb1", "mean": 3.6, "tensor": [[3.6, -0.65, -0.65], [-0.65, 3.6, -0.65], [-0.65, -0.65, 3.6]]}, {"site": "Sb2", "mean": 3.49, "tensor": [[2.31, 0, 0], [0, 4.08, -0.62], [0, -0.62, 4.08]]}, {"site": "O1", "mean": -2.49, "tensor": [[-2.58, -0.09, -0.57], [-0.09, -2.58, -0.57], [-0.43, -0.43, -2.3]]}, {"site": "O2", "mean": -2.48, "tensor": [[-2.79, -1.24, 0.04], [-1.24, -2.79, 0.04], [-0.65, -0.65, -1.87]]}]}, "ground_state": {"method": "r²SCAN", "program": "our DFT code", "energy_above_hull_meV_per_atom": 0, "magnetic_order_without_4f_moments": "none"}, "notes_on_the_results": {"notes": ["The field's k-mesh was a little too coarse. So HSE06's response is corrected by two thirds of the change that r²SCAN shows from that mesh to a converged one, since HSE06's electronic permittivity changed by about that share in our tests. Uncorrected, the mean electronic permittivity is 4.26."]}, "run_times": {"this_property": ["Our DFT code, HSE06 single point (40 atoms, 2×2×2 k-mesh): 2.7 min on 16 vCPUs (AMD EPYC).", "Our DFT code, HSE06 DFPT permittivity and Born charges with their ground state (40 atoms, 2×2×2 k-mesh): 8.4 min on 32 vCPUs (AMD EPYC).", "Our DFT code, r²SCAN DFPT permittivity and Born charges with their ground state, 2 runs (40 atoms): 98 s (2×2×2 k-mesh) and 6.7 min (3×3×3 k-mesh, 4×4×4 k-mesh for the field's response in a reduced basis) on 16 vCPUs (AMD EPYC).", "Together these used 7.4 vCPU-hours."]}}